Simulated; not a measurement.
{"formula": "Mg2Pt3O8", "space_group": "R-3m", "property": "band gap's change with temperature", "method": {"name": "the non-adiabatic theory of Allen, Heine and Cardona, with r²SCAN's electrons and harmonic phonons from displaced atoms in a supercell, and a learned potential's thermal expansion", "program": "VASP 6.6.1, with our DFT code for the Born charges, the electronic permittivity and the expansion's effect on the gap; UPET 0.3.1 for the learned potentials; phonopy 4.13.0 to test the phonons; and our own scripts for the force constants, the longest polar waves, Fröhlich's estimate and the expansion", "known_error": "In our tests on tetrahedral group IV, III–V and II–VI semiconductors, 12 slopes near 300 K were typically 12% off measurement, mostly too gentle, and 15 zero-point shifts 40% off (most against the values in Miglio et al., arXiv:2011.12765), mostly too large in size, but other crystals may err far more: in LiH the method missed nearly all of the gap's measured fall from 0 to 300 K."}, "notes": ["The thermal expansion is by the quasi-harmonic approximation to first order, in the learned potential PET-OMAD, on a structure that the potential relaxed and DFT didn't. Its strains are put on the cell that is given, and DFT gives their effect on the gap.", "Such potentials' expansions are typically 10 to 20% off measurement, and sometimes far more, and they often err on which axis expands more.", "The phonons were calculated in one supercell, of 104 atoms and with one wave vector for its electrons, and interpolated to a mesh of 14×14×14, with a correction for longer polar waves.", "A broadening of the levels by 20 meV leaves the polar phonons' part of the slope unsure by about 20%, and usually too steep.", "With Pt, spin–orbit coupling can change an edge and its shift.", "Each shift, and each change of the cell, is from the static crystal, whose atoms are at rest. A band edge's shift is positive upward in energy. The edges' wave vectors are the ground state's, and a real or warm crystal may order its valleys otherwise. Excitons, spin–orbit coupling and the phonons' anharmonicity are left out.", "Fröhlich's binding, αħω, is what the field of the polar phonons alone would give a carrier at its band edge, and is only for comparison. Its mass is the square of the mean of √m over directions and over the edge's bands, a polar phonon's energy from the edge.", "A band edge's k is in the reciprocal vectors of the cell that is given.", "The remaining notes are on the crystal's structure and ground state.", "In our tests on compounds of Rh, Ir, Pd, Pt or Au with oxygen or a halogen, the gap in r²SCAN was typically 30 to 50% narrower than HSE06's, which may itself be too wide."], "caution": "Some of these results are doubtful; see the notes after them.", "values": {"slope_at_300_K_meV_per_K": null, "zero_point_shift_meV": null, "shift_at_300_K_meV": null}, "structure": {"cell": {"a": 6.018, "c": 14.593}, "sites": [["Mg", "6c", 0, 0, 0.353], ["Pt", "9d", 0.5, 0, 0.5], ["O", "6c", 0, 0, 0.0983], ["O", "18h", 0.1521, 0.8479, 0.2457]], "relaxed_in": "r²SCAN", "starting_structure": "a calculated one, made by putting other elements into a structure from the Materials Project or the Crystallography Open Database and relaxing it with the learned potential PET-OMat"}, "ground_state": {"method": "r²SCAN", "program": "our DFT code", "energy_above_hull_meV_per_atom": 27, "band_gap_eV": 2.16, "band_gap_with_spin_orbit_eV": 2.18, "magnetic_order": "none"}, "notes_on_the_results": {"notes": ["No value is given.", "In r²SCAN a phonon branch is imaginary or nearly so between the wave vectors that were calculated.", "Either the crystal is close to a distortion or the interpolation fails, and harmonic averages can't be trusted.", "The run's numbers follow all the same, and may be far off.", "At a fixed lattice, zero-point motion moves the valence edge (at a point near k = (0.39, 0, 1.17)) by +181 meV and the conduction edge (at a point near k = (0, 0.44, 0.09)) by −180, and so the gap by −361.", "At 300 K these are +225, −234 and −459 meV.", "For comparison, the long-range field of polar phonons alone would bind a hole by 119 meV (α = 1.9, with ⟨√m⟩² = 2.4 electron masses), and an electron by 74 meV (α = 1.2, with ⟨√m⟩² = 0.92 electron masses).", "That is Fröhlich's αħω, with ε∞ = 5.4, ε₀ = 9.4 and a mean polar phonon of 63 meV.", "The phonons' mean energy is 49 meV.", "The atoms' root mean square displacements along one axis at 0 and 300 K are, in pm: O 5.1 and 8.2; Mg 5.3 and 8.6; Pt 2.6 and 6.6.", "The expansion changes the volume by +0.70% at 0 K and +0.97% at 300 K, by which temperature it has changed a by +0.37% and c by +0.24%.", "That would move the gap by −6 meV at 0 K and −9 meV at 300 K, with a slope of −0.019 meV/K.", "A second learned potential, PET-MAD, gives its own expansion, likewise of a structure that it relaxed, which moves the gap by −4 meV at 0 K and −7 meV at 300 K, with a slope of −0.015 meV/K.", "In all, the gap lies −366 meV from the static crystal's at 0 K, and −468 meV at 300 K.", "Near 300 K it changes by −0.671 meV/K: −0.653 by vibrations and −0.019 by expansion.", "With the static gap of 2.16 eV in r²SCAN, that leaves 1.69 eV at 300 K.", "None of these shifts is settled.", "Halving that mesh moves the shifts at 0 and 300 K by 4 and 2 meV, and the slope by 0.00 meV/K.", "Some phonons come out imaginary or next to zero from the interpolation, and the imaginary ones are left out.", "A second run, in a wider supercell, could outlast the 20 hours that a run is given here.", "In VASP's runs for the vibrations, the gap between the wave vectors of the ground state's edges is 2.08 eV before any shift."]}, "run_times": {"this_property": ["Our DFT code, r²SCAN single point, 8 runs (13 atoms): from 7 s (98 k-points) to 14 s (7×7×7 k-mesh) on 4 vCPUs, summing to 1.7 min.", "Our DFT code, r²SCAN DFPT permittivity and Born charges with their ground state (13 atoms, 98 k-points, further k-points of its own for the field's response): 62 s on 4 vCPUs (AMD EPYC 7R43).", "The learned potential PET-OMAD, relaxation, and quasi-harmonic phonons in supercells (13-atom unit cell): 1.7 min on 4 vCPUs (AMD EPYC).", "Our DFT code, r²SCAN single point with band energies, 10 runs (13 atoms, 4×4×4 k-mesh): from 5 s (bands at 1 k-point) to 12 s (bands at 40 k-points) on 4 vCPUs, summing to 89 s.", "The learned potential PET-MAD, relaxation, and quasi-harmonic phonons in supercells (13-atom unit cell): 3.2 min on 4 vCPUs (AMD EPYC)."]}}